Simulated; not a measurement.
{"film": "amorphous In–Ga–Zn oxide (In:Ga:Zn = 4:2:3)", "defect": "one added H", "series": "Added H atoms in amorphous In–Ga–Zn oxide (In:Ga:Zn = 4:2:3), from site to site", "method": "Plane-wave PAW DFT in our DFT code, at the one k-point (¼, ¼, ¼) and at the film's own fixed lattice. r²SCAN found the structures, with the middle of a smooth cutoff at 330 eV in the searches and then at 540 eV. HSE06, DD-PBE0 and HISS are single points at those structures, at 510 eV. DD-PBE0 has 1/ε∞ = 0.267 of exact exchange, by the film's calculated ε∞, and HISS is a double range-separated hybrid. An even number of electrons was relaxed without spin, and then tested for a lower magnetic state in r²SCAN, but in the hybrids only at saddles with a narrow gap. \"HSE06, relaxed\" is no single point, but has each structure converged again in HSE06. At each charge DFT relaxed starting structures about the site, and for a full shell that stayed there a learned potential proposed more. The lowest form at the site was taken, which needn't be the lowest in the cell. Where hops were searched, it then settled, step by step, into any lower minimum that it reaches with its electrons kept, either over less than 0.2 eV or, if that minimum is no hop away, by a way no higher than its lowest hop. Values are for the settled form unless they say otherwise. H was searched throughout one sphere, of radius 3.5 Å about an O, so its forms lie at different places. At +1 it's a hydroxyl. At −1 it was searched as H⁻ on metal, and separately as a hydroxyl beside two electrons that metals trap within 4.2 Å of the H, and a level takes the lower of those in each method unless it says otherwise. That second search mostly began by drawing two metals together as the O between them made way. It had no learned potential, hops or settling, so how fast its form arises is unknown, and charge 0 wasn't started from it. A hop moves an O or H by over 1.5 Å to another site, or changes what an H is bonded to. It keeps any trapped electrons at every minimum and saddle on its way, and in r²SCAN has a barrier back of at least 0.15 eV. Its barrier is r²SCAN's highest saddle over the start, with no zero-point energy or correction for images. Where it has several, those within 0.1 eV of that one were tested too, and some lower ones, as where its prefactor is large. Its rate adds the waiting time over any of them that lengthens the wait by a quarter or more in some method. An untested one may still be the slowest. A rate is along that one way, and counts no time in any minimum but the start. A hop's end may fall further. A single hop may be undone, so these aren't the activation energies of diffusion. Climbing-image nudged elastic bands (NEBs) ran towards the likeliest neighbouring minima. A saddle was sought at each hump, and any that converged was relaxed down both sides, until saddles, or NEBs with no hump, joined the two ends, or a few rounds had run. The lowest hops found are given, with each sort of end in turn. Rates are from harmonic transition-state theory with quantum modes and no thermal expansion, times Skodje and Truhlar's tunnelling factor for a parabolic barrier. A prefactor is one saddle's rate divided by exp(−barrier/kT), so it includes the zero-point energy, which the barrier leaves out. Every method's rate has r²SCAN's prefactor, in which any other mode within 15 cm⁻¹ of zero counts as 15. The modes are the whole cell's, at the lower cutoff. Structures and charges are r²SCAN's. In, Ga and Zn count as bonded to O within 2.65, 2.35 and 2.5 Å, and to H within 2.45, 2.2 and 2.25. A bond to O is broken or made if it passes that by 0.15 Å on both sides. Coordinates are in Å from the O, the vacant site, the H or the middle of two H.", "film's_making": "The film is modelled by 6 cubic, periodic and stoichiometric cells of 168 atoms, with no surface and no hydrogen of their own. A learned potential cooled each from a melt, at 10 K/ps from 1,900 to 700 K, at no pressure. 2 more of this film's cells were dropped for beginning to crystallise. r²SCAN relaxed the cells to zero pressure, though a cube keeps a shear stress of about 1 GPa, and aged them: it put a vacancy (neutral, and +2) or a proton at each O, or a hydride beside each metal atom, relaxed, undid that and relaxed again, and kept any form that was over 0.04 eV lower with no O–O or metal–metal bond. A wider search can still find lower ones. A sputtered or ALD film isn't made so, and its structure may differ.", "known_errors": "At 34 sites r²SCAN's search was repeated with twice the effort and another seed. Of their 50 lowest barriers, 37 stayed within 0.05 eV. The rest moved by a median of 24%, and three several-fold, mostly as the defect began in another form. At the full cutoff and with opposite finite differences, 12 hops' r²SCAN prefactors moved by 0.08 of a decade (root mean square; 20%), but the harmonic approximation itself wasn't tested. Converged again in cells eight times as large, in r²SCAN at the lower cutoff, 61 barriers moved by 0.10 eV (root mean square; 12% of their mean), and most where the defect rearranges the film widely. Nine more had saddles whose filled level lay over r²SCAN's conduction edge or within 0.3 eV of it, and at least four of those ionised. Even with their electrons kept at the defect, the nine fell by 25% on average (17% in HSE06 at those structures), and two by over 75%. At the same structures, 31 r²SCAN barriers differed in VASP by 0.05 eV (root mean square; 6%). Against the RPA at the same structures, 36 barriers of defects with H were on average 12% lower in r²SCAN, and 7 to 8% in HSE06 and DD-PBE0, while HISS's scattered by 12%. For 24 of bare vacancies, the root mean square difference was 5% in HSE06 and DD-PBE0, 10% in r²SCAN and 14% in HISS. ", "lab_check": "We found no measurement of single hops in a film, or of H⁻'s, so only H⁺'s long-range diffusion was tested. For H⁺ in crystalline In₂O₃, HSE06's diffusivity at 450 °C was 6 times the measured one, within our bar of 30 times, but its activation energy was 44% (0.21 eV) too high, which misses our bar of 25%. In amorphous InGaZnO₄, HSE06's diffusivity (a geometric mean of eight cells) was off from four measured ones by a factor of 12 (from the logarithms' root mean square), within the bar of 30, being about 12 times too low at 100 °C and 19 times too high at 400. Its activation energy was 54% (0.44 eV) over the slope through those four, which misses the bar of 25%, and the other methods' were 46 to 68% over. The search was widened after the first comparison, in which HSE06 had a factor of 14 and 61%. The four are from one study, by way of a later paper's figure, of films rich in H whose ratio we took to be 1:1:1, and don't lie on one line: deuterium's slope up to 200 °C is 0.89 eV, and H's from 300 °C is 1.29. In crystalline ZnO, where we set no bar as measured slopes disagree, HSE06's diffusivity at 300 °C was about 85 times two measured ones, which traps may lower. Models of films' anneals and transistors' drift that were built on like calculations have missed their tests against measurements.", "cell": {"atoms": "In32 Ga16 Zn24 O96", "side_Å": 13.0, "film's_density_g/cm³": 6.04}, "site": "cell 3, site 147, an O that was chosen at random, apart from its cell's others", "charges": [{"charge": "+1", "start": {"hydrogen_is": "a hydroxyl", "hydrogen": [{"nearest_O_Å": 0.977, "next_O_Å": 1.86, "between_those_O_Å": 2.78, "nearest_O's_metals": "Zn at 1.89 Å (4 O), Zn at 1.93 Å (4 O)", "Bader_charge_e": 0.61}]}, "search": "15 relaxations at neighbouring places, 56 NEBs and 70 saddles", "hops": [{"hop": "the proton moves to another O", "saddles_on_the_way": 2, "at_the_highest": "a rearrangement on the way", "H_moves_Å": [2.99], "film's_change": {"furthest_move": "In by 1.49 Å", "move_over_0.5_Å": "3 In, 3 Zn and 5 O", "bonds_broken": "6 In–O, 1 Ga–O and 3 Zn–O", "bonds_made": "3 In–O and 3 Zn–O"}, "saddle": {"its_unstable_mode_moves_most": "Zn", "hydrogen": [{"nearest_O_Å": 0.991, "next_O_Å": 1.79, "between_those_O_Å": 2.71, "nearest_O's_metals": "Zn at 2.00 Å (5 O), Zn at 2.15 Å (3 O), In at 2.22 Å (4 O)", "Bader_charge_e": 0.61}], "atoms_within_3.5_Å_of_the_moving_H_xyz": "H 0.00 0.00 0.00; O 0.66 -0.26 0.70; O -1.63 0.53 -0.53; Zn -1.00 0.26 1.97; Zn 1.22 -2.14 0.33; Zn -0.72 1.46 -1.91; In 1.71 1.44 1.65; O -0.14 1.85 2.47; O -2.09 -1.20 2.08; O 0.82 -2.52 -1.88; Zn -2.79 -0.98 -1.36; O 0.27 0.32 -3.23; O 0.84 2.67 -1.67; Zn -1.79 -2.76 0.98; O -2.04 -2.65 -0.94", "imaginary_wavenumber_cm⁻¹": 86}, "end": {"hydrogen_is": "a hydroxyl", "hydrogen": [{"nearest_O_Å": 1.0, "next_O_Å": 1.71, "between_those_O_Å": 2.7, "nearest_O's_metals": "Zn at 1.93 Å (4 O), In at 2.18 Å (5 O), Zn at 2.18 Å (4 O)", "Bader_charge_e": 0.62}]}, "end_over_the_start_eV": {"r²SCAN": 0.49, "HSE06": 0.48, "DD-PBE0": 0.48, "HISS": 0.42, "HSE06, relaxed": 0.47}, "barrier_eV": {"r²SCAN": 0.89, "HSE06": 0.85, "DD-PBE0": 0.84, "HISS": 0.73, "HSE06, relaxed": 0.85}, "barrier's_range_across_methods": {"eV": 0.17, "percent_of_their_mean": 20}, "zero-point_change_eV": 0.04, "rates": {"100 °C": {"prefactor_THz": 5.1, "log10_of_the_rate_per_second": {"r²SCAN": 0.6, "HSE06": 1.2, "DD-PBE0": 1.3, "HISS": 2.9, "HSE06, relaxed": 1.2}, "range_in_decades": 2.3, "H's_rate_over_D's": 1.1}, "250 °C": {"prefactor_THz": 6.5, "log10_of_the_rate_per_second": {"r²SCAN": 4.2, "HSE06": 4.6, "DD-PBE0": 4.7, "HISS": 5.8, "HSE06, relaxed": 4.6}, "range_in_decades": 1.6, "H's_rate_over_D's": 1.1}, "400 °C": {"prefactor_THz": 7.2, "log10_of_the_rate_per_second": {"r²SCAN": 6.2, "HSE06": 6.5, "DD-PBE0": 6.5, "HISS": 7.4, "HSE06, relaxed": 6.5}, "range_in_decades": 1.3, "H's_rate_over_D's": 1.0}}}, {"hop": "the proton moves to another O", "saddles_on_the_way": 2, "H_moves_Å": [1.43], "film's_change": {"furthest_move": "In by 1.63 Å", "move_over_0.5_Å": "2 In, 5 O and 2 Zn", "bonds_broken": "5 In–O, 1 Ga–O and 3 Zn–O", "bonds_made": "2 In–O and 1 Zn–O"}, "saddle": {"its_unstable_mode_moves_most": "In", "hydrogen": [{"nearest_O_Å": 1.0, "next_O_Å": 1.74, "between_those_O_Å": 2.52, "nearest_O's_metals": "Zn at 2.02 Å (4 O), In at 2.12 Å (5 O), In at 2.14 Å (5 O)", "Bader_charge_e": 0.61}], "atoms_within_3.5_Å_of_the_moving_H_xyz": "H 0.00 0.00 0.00; O 0.19 0.39 0.90; O -1.38 0.10 -1.04; Zn -0.96 -1.04 1.74; In -0.76 2.13 0.16; Zn -1.24 -1.63 -1.80; In 2.25 0.51 1.46; O 2.64 0.57 -0.55; O -0.15 -2.63 0.91; O 0.67 -2.08 -2.09; O 0.42 2.65 -1.44; In 1.68 -2.68 -0.33; O 2.33 -1.70 1.46; Zn -3.22 0.53 -0.76; O -2.74 2.06 0.61", "imaginary_wavenumber_cm⁻¹": 87}, "end": {"hydrogen_is": "a hydroxyl", "hydrogen": [{"nearest_O_Å": 0.973, "next_O_Å": 2.37, "between_those_O_Å": 2.78, "nearest_O's_metals": "Zn at 2.03 Å (4 O), In at 2.18 Å (4 O), In at 2.24 Å (5 O)", "Bader_charge_e": 0.56}]}, "end_over_the_start_eV": {"r²SCAN": 0.85, "HSE06": 0.8, "DD-PBE0": 0.78, "HISS": 0.62, "HSE06, relaxed": 0.78}, "barrier_eV": {"r²SCAN": 1.07, "HSE06": 1.13, "DD-PBE0": 1.13, "HISS": 1.1, "HSE06, relaxed": 1.1}, "barrier's_range_across_methods": {"eV": 0.06, "percent_of_their_mean": 5}, "zero-point_change_eV": -0.01, "rates": {"100 °C": {"prefactor_THz": 6.8, "log10_of_the_rate_per_second": {"r²SCAN": -1.7, "HSE06": -2.4, "DD-PBE0": -2.4, "HISS": -2.0, "HSE06, relaxed": -2.1}, "range_in_decades": 0.8, "H's_rate_over_D's": 1.2}, "250 °C": {"prefactor_THz": 6.4, "log10_of_the_rate_per_second": {"r²SCAN": 2.5, "HSE06": 2.0, "DD-PBE0": 1.9, "HISS": 2.2, "HSE06, relaxed": 2.2}, "range_in_decades": 0.5, "H's_rate_over_D's": 1.1}, "400 °C": {"prefactor_THz": 6.2, "log10_of_the_rate_per_second": {"r²SCAN": 4.8, "HSE06": 4.4, "DD-PBE0": 4.3, "HISS": 4.5, "HSE06, relaxed": 4.5}, "range_in_decades": 0.4, "H's_rate_over_D's": 1.1}}}, {"hop": "the proton moves to another O", "saddles_on_the_way": 2, "H_moves_Å": [1.68], "film's_change": {"furthest_move": "In by 1.38 Å", "move_over_0.5_Å": "2 In, 4 O and 3 Zn", "bonds_broken": "5 In–O, 1 Ga–O and 4 Zn–O", "bonds_made": "2 In–O and 2 Zn–O"}, "saddle": {"its_unstable_mode_moves_most": "H", "hydrogen": [{"nearest_O_Å": 1.196, "next_O_Å": 1.28, "between_those_O_Å": 2.47, "nearest_O's_metals": "Zn at 1.89 Å (4 O), In at 2.11 Å (4 O), Zn at 2.50 Å (4 O)", "Bader_charge_e": 0.61}], "atoms_within_3.5_Å_of_the_moving_H_xyz": "H 0.00 0.00 0.00; O -0.94 0.70 0.23; O 0.86 -0.87 -0.38; Zn -1.92 -0.73 -0.53; Zn 1.95 0.06 -1.80; In -0.39 2.46 1.25; In 1.82 -1.68 1.33; O -1.31 -1.34 -2.35; O 0.03 -1.70 2.60; O 0.66 0.89 -3.01; O -2.12 -2.40 0.51; In 0.44 -2.51 -2.08; O 0.39 1.60 2.89; Zn -0.56 0.02 3.36; O 2.88 1.58 1.09", "imaginary_wavenumber_cm⁻¹": 917}, "end": {"hydrogen_is": "a hydroxyl", "hydrogen": [{"nearest_O_Å": 0.982, "next_O_Å": 1.92, "between_those_O_Å": 2.87, "nearest_O's_metals": "Zn at 2.04 Å (4 O), In at 2.15 Å (5 O)", "Bader_charge_e": 0.59}]}, "end_over_the_start_eV": {"r²SCAN": 0.7, "HSE06": 0.54, "DD-PBE0": 0.51, "HISS": 0.23, "HSE06, relaxed": 0.54}, "barrier_eV": {"r²SCAN": 1.13, "HSE06": 1.05, "DD-PBE0": 1.05, "HISS": 0.89, "HSE06, relaxed": 1.05}, "barrier's_range_across_methods": {"eV": 0.24, "percent_of_their_mean": 24}, "zero-point_change_eV": -0.07, "rates": {"100 °C": {"prefactor_THz": 630.0, "log10_of_the_rate_per_second": {"r²SCAN": -0.5, "HSE06": 0.6, "DD-PBE0": 0.6, "HISS": 2.8, "HSE06, relaxed": 0.6}, "range_in_decades": 3.3, "H's_rate_over_D's": 5.0}, "250 °C": {"prefactor_THz": 240.0, "log10_of_the_rate_per_second": {"r²SCAN": 3.4, "HSE06": 4.2, "DD-PBE0": 4.3, "HISS": 5.8, "HSE06, relaxed": 4.2}, "range_in_decades": 2.3, "H's_rate_over_D's": 3.1}, "400 °C": {"prefactor_THz": 140.0, "log10_of_the_rate_per_second": {"r²SCAN": 5.7, "HSE06": 6.3, "DD-PBE0": 6.3, "HISS": 7.5, "HSE06, relaxed": 6.3}, "range_in_decades": 1.8, "H's_rate_over_D's": 2.4}}}]}, {"charge": "−1", "start": {"hydrogen_is": "H on metal", "hydrogen": [{"nearest_O_Å": 2.646, "its_metals": "In at 1.87 Å (5 O), In at 1.91 Å (5 O)", "Bader_charge_e": -0.43}]}, "search": "22 relaxations at neighbouring places, 19 NEBs and 31 saddles", "hops": [{"hop": "from H on metal to a hydroxyl", "saddles_on_the_way": 1, "H_moves_Å": [1.92], "film's_change": {"furthest_move": "O by 0.49 Å", "bonds_broken": "1 Zn–O"}, "saddle": {"its_unstable_mode_moves_most": "H", "hydrogen": [{"nearest_O_Å": 1.51, "its_metals": "In at 1.92 Å (4 O)", "Bader_charge_e": -0.08}], "atoms_within_3.5_Å_of_the_moving_H_xyz": "H 0.00 0.00 0.00; O -0.05 -0.06 -1.51; In -0.36 1.76 0.68; In 0.92 -1.04 2.19; Zn -0.96 -1.69 -1.89; O 1.66 2.20 -0.51; In 1.69 0.95 -2.27; O -1.36 2.53 -1.07; O 1.76 -2.46 0.87; O 3.15 0.00 -1.00; In -1.65 1.01 -2.69; O 2.71 0.56 1.84; O -2.22 1.86 1.89", "imaginary_wavenumber_cm⁻¹": 1266}, "end": {"hydrogen_is": "a hydroxyl", "hydrogen": [{"nearest_O_Å": 0.977, "next_O_Å": 2.91, "between_those_O_Å": 3.15, "nearest_O's_metals": "Zn at 2.00 Å (4 O), In at 2.21 Å (6 O), In at 2.39 Å (6 O)", "Bader_charge_e": 0.53}], "trapped_electrons": {"of_the_highest_filled_level": "In with 4 O has 23% (and gains 0.75 e), In with 5 O has 12% (and gains 0.36 e)", "closest_of_those_metals": "In–In at 3.14 Å, against 3.63 in the perfect film"}}, "end_over_the_start_eV": {"r²SCAN": -0.02, "HSE06": -0.14, "DD-PBE0": -0.13, "HISS": -0.07, "HSE06, relaxed": -0.14}, "barrier_eV": {"r²SCAN": 1.0, "HSE06": 1.04, "DD-PBE0": 1.07, "HISS": 1.25, "HSE06, relaxed": 1.05}, "barrier's_range_across_methods": {"eV": 0.25, "percent_of_their_mean": 23}, "zero-point_change_eV": -0.08, "rates": {"100 °C": {"prefactor_THz": 450.0, "log10_of_the_rate_per_second": {"r²SCAN": 1.1, "HSE06": 0.5, "DD-PBE0": 0.1, "HISS": -2.3, "HSE06, relaxed": 0.5}, "range_in_decades": 3.4, "H's_rate_over_D's": 3.8}, "250 °C": {"prefactor_THz": 150.0, "log10_of_the_rate_per_second": {"r²SCAN": 4.5, "HSE06": 4.1, "DD-PBE0": 3.8, "HISS": 2.1, "HSE06, relaxed": 4.0}, "range_in_decades": 2.4, "H's_rate_over_D's": 2.1}, "400 °C": {"prefactor_THz": 100.0, "log10_of_the_rate_per_second": {"r²SCAN": 6.5, "HSE06": 6.2, "DD-PBE0": 6.0, "HISS": 4.6, "HSE06, relaxed": 6.1}, "range_in_decades": 1.9, "H's_rate_over_D's": 1.8}}, "notes": ["At the end, in r²SCAN, the highest filled level lies over the conduction edge or within 0.3 eV of it, so in a larger cell the band may take its electrons."]}, {"hop": "H moves among the metals", "saddles_on_the_way": 1, "H_moves_Å": [3.6], "film's_change": {"furthest_move": "O by 2.08 Å", "move_over_0.5_Å": "4 O and 2 Zn", "bonds_broken": "2 In–O and 2 Zn–O", "bonds_made": "2 In–O and 2 Zn–O"}, "saddle": {"its_unstable_mode_moves_most": "H", "hydrogen": [{"nearest_O_Å": 2.391, "its_metals": "In at 1.96 Å (5 O), In at 2.39 Å (6 O), In at 2.42 Å (5 O)", "Bader_charge_e": -0.47}], "atoms_within_3.5_Å_of_the_moving_H_xyz": "H 0.00 0.00 0.00; In 0.48 1.17 -1.50; In 1.84 -1.53 -0.07; O 1.78 -0.01 1.59; In 0.27 1.34 1.99; O 1.18 -0.77 -2.06; O -1.59 1.78 -0.89; O 1.17 2.39 0.19; Ga -2.78 0.37 -0.72; O -2.42 -1.42 -1.01; O -0.81 -0.16 2.95; O 0.64 -2.84 1.04; Zn 2.98 1.70 0.64", "imaginary_wavenumber_cm⁻¹": 101}, "end": {"hydrogen_is": "H on metal", "hydrogen": [{"nearest_O_Å": 2.604, "its_metals": "Ga at 1.62 Å (4 O)", "Bader_charge_e": -0.46}]}, "end_over_the_start_eV": {"r²SCAN": 1.1, "HSE06": 1.17, "DD-PBE0": 1.2, "HISS": 1.37, "HSE06, relaxed": 1.17}, "barrier_eV": {"r²SCAN": 1.8, "HSE06": 1.84, "DD-PBE0": 1.87, "HISS": 2.06, "HSE06, relaxed": 1.84}, "barrier's_range_across_methods": {"eV": 0.26, "percent_of_their_mean": 14}, "zero-point_change_eV": -0.06, "rates": {"100 °C": {"prefactor_THz": 31.0, "log10_of_the_rate_per_second": {"r²SCAN": -10.8, "HSE06": -11.4, "DD-PBE0": -11.8, "HISS": -14.3, "HSE06, relaxed": -11.4}, "range_in_decades": 3.5, "H's_rate_over_D's": 1.2}, "250 °C": {"prefactor_THz": 23.0, "log10_of_the_rate_per_second": {"r²SCAN": -4.0, "HSE06": -4.4, "DD-PBE0": -4.7, "HISS": -6.5, "HSE06, relaxed": -4.4}, "range_in_decades": 2.5, "H's_rate_over_D's": 1.2}, "400 °C": {"prefactor_THz": 20.0, "log10_of_the_rate_per_second": {"r²SCAN": -0.2, "HSE06": -0.5, "DD-PBE0": -0.7, "HISS": -2.1, "HSE06, relaxed": -0.5}, "range_in_decades": 1.9, "H's_rate_over_D's": 1.1}}}]}], "note_on_the_runs": "A run of rough relaxations has up to four, with the time of all and the steps of the longest.", "run_times": ["rough r²SCAN relaxations of a search, in our DFT code, 10 runs (169 atoms): 149 to 684 s each on 8 vCPUs (AMD EPYC).", "rough r²SCAN bands, with their saddles and descents, in our DFT code, 75 runs (169 atoms): 149 to 2,680 s each on 8 vCPUs (AMD EPYC).", "r²SCAN saddle search and single point, in our DFT code, 5 runs (169 atoms): 232 to 365 s each on 8 vCPUs (AMD EPYC).", "single points in HSE06, DD-PBE0, HISS, with the search for lower states, in our DFT code, 10 runs (169 atoms): 38 to 59 s each on one H200.", "HSE06 saddle search and single point, in our DFT code, 5 runs (169 atoms): 28 to 42 s each on one H200.", "r²SCAN relaxation and single point, in our DFT code, 5 runs (169 atoms): 180 to 362 s each on 8 vCPUs (AMD EPYC).", "HSE06 relaxation and single point, in our DFT code, 5 runs (169 atoms): 21 to 28 s each on one H200.", "the whole cell's rough r²SCAN force constants, by finite differences, in our DFT code, 7 runs (169 atoms): 174 to 225 s each on one H200.", "the whole cell's rough r²SCAN force constants, by finite differences, in our DFT code (169 atoms): 185 s on one H100.", "single points in r²SCAN, HSE06, DD-PBE0, HISS, with the search for lower states, in our DFT code, 2 runs (169 atoms): 42 to 43 s each on one H100."]}